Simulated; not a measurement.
{"formula": "Sb2Te3", "space_group": "C2/m", "property": "point defect", "of": {"defect": "interstitial H"}, "method": {"name": "r²SCAN+rVV10 supercell at one k-point, searched from several starting structures in PBEsol, corrected for its size, and set against HSE06's band edges", "program": "VASP 6.6.1, with our DFT code for the band edges and the permittivity, and pydefect 0.10.1 for the correction", "known_error": "Hydrogen's levels were 0.07 eV from measured ones on average in eight semiconductors; formation energies were 0.5 eV off for Schottky and Frenkel pairs, nearly all in halides, and a like calculation of neutral oxygen vacancies was 0.8 eV off."}, "notes": ["Charges from +1 to −1 were calculated, in a supercell of 50 atoms whose images lie 10.2 Å apart. There, at one mean-value k-point, away from Γ, VASP relaxed twelve defect structures with PBEsol, and then, with r²SCAN+rVV10, the best at each charge that the defect held. A relaxation stops, often at its first step in the second functional, once it is predicted to gain under 4 meV more in the first or 8 meV in the second, and that gain is counted. One that runs out of steps may have up to 50 meV left. The size correction (after Kumagai and Oba) uses a static permittivity of 17 to 183 by axis, from our DFT code's perturbation theory with r²SCAN. That functional gives this crystal a direct gap of only 0.43 eV, so the permittivity is a rough one, from a coarse k-mesh that avoids the points of high symmetry.", "H₂ is taken as no richer than at 1000 K and 1 bar, and all else is at 0 K.", "The remaining notes are on the crystal's structure and ground state.", "Without spin–orbit coupling, a narrow gap in r²SCAN+rVV10 of a compound of Sb, Te, Hg or Tl can be too wide as well as too narrow.", "With spin–orbit coupling a gap in r²SCAN+rVV10 is usually too narrow, so it needn't be nearer the real one than the gap without."], "caution": "Some of these results are doubtful; see the notes after them.", "structure": {"cell": {"a": 15.457, "b": 4.247, "c": 10.175, "beta": 95.4}, "sites": [["Sb", "4i", 0.0185, 0, 0.2855], ["Sb", "4i", 0.2352, 0, 0.6837], ["Te", "4i", 0.1698, 0, 0.1454], ["Te", "4i", 0.3638, 0, 0.5035], ["Te", "4i", 0.427, 0, 0.1381]], "relaxed_in": "r²SCAN+rVV10", "starting_structure": "a calculated one from the Materials Project"}, "values": {"host_band_gap_eV": 0.52, "stable_charges": [1, -1], "further_charges_may_be_stable": true, "transition_levels": [{"charges": "+1/-1", "above_valence_band_eV": 0.42, "below_conduction_band_eV": 0.1}], "formation_energy_with_fermi_level_at_valence_band_top_eV": {"+1": 1.07, "-1": 1.9}, "formation_energy_with_fermi_level_in_mid_gap_eV": 1.33, "growth_for_these_energies": {"favours_the_defect": "most", "chemical_potentials_from_elements_at_0_K_eV": {"H": -0.71}, "in_equilibrium_with": ["H₂ gas at 1000 K and 1 bar"]}}, "ground_state": {"method": "r²SCAN+rVV10", "program": "our DFT code", "energy_above_hull_meV_per_atom": 35, "magnetic_order": "none"}, "notes_on_the_results": {"notes": ["Aligned by the mean electrostatic potential, HSE06's valence-band top lies 0.12 eV below r²SCAN+rVV10's, and its conduction-band bottom 0.09 eV above r²SCAN+rVV10's, whose gap is 0.30 eV with the supercell's settings. These values leave out spin–orbit coupling, which narrows the ground state's gap by 0.11 eV. Unless it is said below, a deep level stays put while those edges move, so its depth changes by that edge's shift.", "The level (+1/−1) takes more than one electron at once, but there the charge 0 lies 0.10 eV higher by a hydrogen-like estimate, so near that a negative U isn't shown.", "At a charge of +1, it has 1 Te at 1.69 Å. At a charge of −1, it has 2 Sb at 1.92 to 2.03 Å.", "The level (+1/−1) lies so near the conduction-band bottom that the charge −1 may not be stable. Only its likeliest places were calculated, so a lower one may have been missed. Only the nearest neighbours are listed, so longer bonds may be left out.", "The remaining notes are on the crystal's structure and ground state.", "The crystal lies 35 meV per atom above another structure of this formula, a measured one (COD 9007590) in space group R-3m, whose strongest bonds, judged by their lengths, form layers."]}, "run_times": {"this_property": ["Our DFT code, r²SCAN single point, 2 runs (10 atoms): 9 s (36 k-points) and 16 s (120 k-points) on 4 vCPUs (AMD EPYC).", "Our DFT code, r²SCAN single point with band energies, 4 runs (10 atoms, 81 k-points): from 7 s (bands at 68 k-points) to 13 s (bands at 132 k-points) on 16 vCPUs (AMD EPYC), summing to 39 s.", "Our DFT code, r²SCAN single point with band energies, 3 runs (10 atoms): from 7 s (60 k-points, bands at 4 k-points) to 18 s (81 k-points, bands at 30 k-points) on 4 vCPUs (AMD EPYC), summing to 38 s.", "Our DFT code, HSE06 single point with band energies (10 atoms, 60 k-points, bands at 11 k-points): 5.7 min on 16 vCPUs (AMD EPYC).", "Our DFT code, r²SCAN DFPT permittivity and Born charges with their ground state (10 atoms, 30 k-points): 2.9 min on 16 vCPUs (AMD EPYC).", "Our DFT code, r²SCAN DFPT Γ-point phonons with their ground state (10 atoms, 30 k-points): 6.9 min on 16 vCPUs (AMD EPYC).", "pydefect, finite-size charge corrections, 12 runs: 2 to 3 s each on 4 vCPUs, summing to 33 s.", "Its runs, timed or not, include those on the perfect crystal, and any on an element, but not those behind its hull of competing phases."]}}